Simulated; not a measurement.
{"series": "Ir adatoms on faces of Ru", "what_changes": "the face", "about": "These values are gathered from the members' own records, and the series may have further members that aren't given here. A pair of members is compared in the methods that have both. The methods disagree on it if two put it in opposite orders, each by more than any stated margin, and it's otherwise too close to tell if one is within that margin. Signs are counted likewise. A percentage is null where the mean size is within the margin. Agreement between methods doesn't show that they're right.", "quantities": [{"quantity": "barrier for hopping, in the easiest direction, in eV", "methods_and_checks": ["Plane-wave PAW in the DFT code. Sites and paths were searched on a learned potential that was corrected to each member's first method, and were converged in every semilocal one, while any hybrid's values are single points. A barrier for hopping is the highest saddle on the lowest route that was found from the adatom's lowest site to a copy of it, less that site's energy. On flat faces, mostly of metals, r²SCAN+rVV10's barriers have a median error of 26% against 87 measurements, which misses our mark of 20%."], "members": [{"member": "Ru(0001)", "r²SCAN+rVV10": 0.54, "PBEsol": 0.554, "RPBE": 0.51}, {"member": "Ru(10-10)", "note": "Its own record lists a doubt.", "PBEsol": 0.581, "r²SCAN+rVV10": 0.611, "RPBE": 0.551}], "agreement": {"margin": 0.02, "all methods": {"on_each_member's_sign": {"agree": 2, "disagree": 0}, "on_each_pair's_order": {"agree": 1, "disagree": 0}}, "PBEsol against r²SCAN+rVV10": {"on_each_member's_sign": {"agree": 2, "disagree": 0}, "on_each_pair's_order": {"agree": 1, "disagree": 0}, "mean_difference": -0.008, "mean_absolute_difference_as_percent_of_the_mean_size": 3.8, "mean_absolute_difference_in_changes_between_members_as_percent_of_their_mean_size": 62.0}, "RPBE against r²SCAN+rVV10": {"on_each_member's_sign": {"agree": 2, "disagree": 0}, "on_each_pair's_order": {"agree": 1, "disagree": 0}, "mean_difference": -0.045, "mean_absolute_difference_as_percent_of_the_mean_size": 7.8, "mean_absolute_difference_in_changes_between_members_as_percent_of_their_mean_size": 42.3}}}, {"quantity": "adsorption energy, in eV", "methods_and_checks": ["Plane-wave PAW in the DFT code. Sites and paths were searched on a learned potential that was corrected to each member's first method, and were converged in every semilocal one, while any hybrid's values are single points. An adsorption energy is from the clean slab and the free atom, and is negative where the atom binds. Against 26 measured adsorption energies of metal atoms, nearly all on metals, r²SCAN+rVV10's median error is 26% (0.53 eV; always guessing the measured median gives 15%), and it binds too strongly in 21. That misses our mark of 10%."], "members": [{"member": "Ru(0001)", "r²SCAN+rVV10": -6.135, "PBEsol": -6.874, "RPBE": -5.426}, {"member": "Ru(10-10)", "note": "Its own record lists a doubt.", "PBEsol": -7.602, "r²SCAN+rVV10": -6.755, "RPBE": -5.998}], "agreement": {"margin": 0.02, "all methods": {"on_each_member's_sign": {"agree": 2, "disagree": 0}, "on_each_pair's_order": {"agree": 1, "disagree": 0}}, "PBEsol against r²SCAN+rVV10": {"on_each_member's_sign": {"agree": 2, "disagree": 0}, "on_each_pair's_order": {"agree": 1, "disagree": 0}, "mean_difference": -0.793, "mean_absolute_difference_as_percent_of_the_mean_size": 12.3, "mean_absolute_difference_in_changes_between_members_as_percent_of_their_mean_size": 17.4}, "RPBE against r²SCAN+rVV10": {"on_each_member's_sign": {"agree": 2, "disagree": 0}, "on_each_pair's_order": {"agree": 1, "disagree": 0}, "mean_difference": 0.733, "mean_absolute_difference_as_percent_of_the_mean_size": 11.4, "mean_absolute_difference_in_changes_between_members_as_percent_of_their_mean_size": 7.7}}}]}